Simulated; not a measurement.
{"formula": "TaV2Ru", "space_group": "F-43m", "property": "orbital make-up of the electronic states", "method": {"name": "r²SCAN, with Löwdin's projections of the states", "program": "our DFT code", "known_error": "In our tests on 61 crystals, our DFT code and VASP agreed within 0.05 eV on a centre and 1 point on a share nine times in ten, but another choice of orbitals often changes a share by 10 to 60% of itself, and typically moves a centre by 0.1 eV, or by 0.3 for an early metal's d and 0.7 for a metal's p."}, "notes": ["Our DFT code projects the states on free atoms' orbitals, made orthogonal by Löwdin's method, and our own script averages over energy, so counts and shares are approximate.", "A shell's centre is the mean energy of the middle 80% of its filled states, over all its element's atoms, and its marks are the means around their 10% and 90% points. Its count includes its share of the bonds, so a formally empty shell has one too.", "Energies are from the Fermi level, and states are counted down to −12 eV, or −17 for Ta 5d and V 3d. A shell may have gaps between its marks, so its centre is a mean and needn't be a level. Weight in a distant band can pull a mark far out, and the centre too.", "Densities of states are of both spins, and are converged to about 5%, except beside narrow peaks and in dips. Those at the Fermi level are averaged over about 0.1 eV, so beside a steep edge they take in its tail.", "The rest of the states lies in shells that aren't named, such as most elements' outer s, or in no orbital, as between the atoms. Most metals' empty p shells aren't projected on, so their neighbours' counts and shares take in part of that weight.", "These states are calculated without spin–orbit coupling, which would split Ta 5d.", "The remaining notes are on the crystal's structure and ground state.", "r²SCAN can give a metal moments that are too large, or that the real one lacks, and can choose the wrong order."], "structure": {"cell": {"a": 6.152}, "sites": [["Ta", "4a", 0, 0, 0], ["V", "4b", 0.5, 0.5, 0.5], ["V", "4c", 0.25, 0.25, 0.25], ["Ru", "4d", 0.75, 0.75, 0.75]], "relaxed_in": "r²SCAN", "starting_structure": "a calculated one from the Open Quantum Materials Database"}, "values": {"filled_shells": {"Ta 5d": {"electrons_per_atom": 4.0, "centre_eV": -2.56, "lower_mark_eV": -4.4, "upper_mark_eV": -0.7}, "V 3d": {"electrons_per_atom": 3.9, "centre_eV": -1.58, "lower_mark_eV": -3.9, "upper_mark_eV": -0.3}, "Ru 4d": {"electrons_per_atom": 7.2, "centre_eV": -3.21, "lower_mark_eV": -4.4, "upper_mark_eV": -1.4}}, "states_at_the_fermi_level_per_eV_per_atom": 0.55, "mean_states_per_eV_per_atom_in_ranges_from_the_fermi_level": {"−1.5 to 0 eV": 1.26, "−0.3 to 0 eV": 0.91, "0 to 0.3 eV": 0.4, "0 to 1.5 eV": 0.92}, "shares_at_the_fermi_level_percent": {"V 3d": 59, "Ta 5d": 15, "Ru 4d": 11, "the rest": 15}, "states_at_the_fermi_level_per_eV_per_atom_of_its_element": {"Ta 5d": 0.34, "V 3d": 0.64, "Ru 4d": 0.23}}, "ground_state": {"method": "r²SCAN", "program": "our DFT code", "energy_above_hull_meV_per_atom": 64, "magnetic_order": "ferrimagnetic"}, "notes_on_the_results": {"notes": ["Within 1.5 eV of the Fermi level the density of states, per eV and atom and averaged over about 0.1 eV, is highest (1.86) at the upper end of that range. Within 1.5 eV of the Fermi level it is lowest (0.31) at +0.30 eV."]}, "run_times": {"this_property": ["Our DFT code, r²SCAN single point with density of states (4 atoms, 10×10×10 k-mesh, 19×19×19 k-mesh for the density of states, spin-polarised): 68 s on 4 vCPUs (AMD EPYC)."]}}